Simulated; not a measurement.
{"formula": "Mg4RhGa", "space_group": "C2/c", "property": "Bader charges", "method": {"name": "r²SCAN, with Bader's analysis of the density", "program": "our DFT code", "known_error": "In our tests on over 100 crystals, our DFT code's and VASP's mean charges of an element differed by 0.01 e in the median, and by about 0.3 e at most, in perchlorates, where our DFT code's match a calculation with all the electrons."}, "notes": ["A Bader charge is not an oxidation state: in a salt it's usually smaller, and in an alloy it also counts how the atoms share the space.", "Our own script averages the atoms' charges, and gives any maximum of the density on a bond between two like atoms of a non-metal or metalloid to those atoms.", "Electrons between the atoms, as in an electride, count as an atom's unless the density has a maximum there."], "structure": {"cell": {"a": 8.08, "b": 12.034, "c": 5.509, "beta": 115.85}, "sites": [["Mg", "8f", 0.1133, 0.1753, 0.0697], ["Mg", "8f", 0.2099, 0.4305, 0.3136], ["Rh", "4e", 0, 0.0052, 0.25], ["Ga", "4e", 0, 0.6304, 0.25]], "relaxed_in": "r²SCAN", "starting_structure": "a calculated one from the Alexandria database"}, "values": {"mean_charges_e": {"Mg": 1.42, "Rh": -3.0, "Ga": -2.67}, "mean_basin_volumes_Å3": {"Mg": 8.6, "Rh": 38.8, "Ga": 47.1}}, "ground_state": {"method": "r²SCAN", "program": "our DFT code", "energy_above_hull_meV_per_atom": 138, "magnetic_order": "none"}, "run_times": {"this_property": ["Our DFT code, r²SCAN single point with Bader charges (12 atoms, 352 k-points): 31 s on 16 vCPUs (Intel Xeon)."]}}